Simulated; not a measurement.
{"subject": "A step of wet etching: the Si–Si bond of SiHF₂–SiH₃, attacked in water by peracetic acid, as an oxidant, with 3 further water molecules", "context": "The cluster is a free molecule that stands for one site of silicon, with no lattice to hold it. The etchant is met in mixtures of HF, H₂O₂ and acetic acid. Clusters and etchants are crossed systematically, so this needn't be a workable etch, and one step's rate isn't a film's etch rate.", "cluster_smiles": "F[SiH:1](F)[SiH3:2]", "etchant_smiles": "[OH:3][O:4]C(C)=O", "numbered_atoms": "1 is the centre, 2 leaves it, and 3 or an atom like it attacks, and parts from 4. Protons on N, O, S and halogens are free to move, so the names are of the starting forms.", "total_charge": 0, "method": {"search": "A learned potential (OrbMol-v2), with a correction for the solvent that we fitted to DFT, searched at random for the complexes, intermediates and saddles, with protons passing directly or by way of the other molecules. It kept only paths on which the named etchant breaks the named bond, though a water may bind the centre too, and which leave the cluster's other bonds whole. So an attack by another of the molecules, on another bond or on a capping group may be faster. Most of that search ran on a quicker network that we taught to copy the potential, which then refined the lowest. All structures are closed shells, so no path by way of radicals, or of the solid's own electrons and holes, was searched.", "structures_and_vibrations": "B3LYP-D4 in PySCF, in a C-PCM continuum of water with SMD's radii (but at least 2 Å for metals), then converged the lowest candidates, followed each saddle downhill to both its ends by relaxations in short steps, and gave the vibrations, by differences of its forces. Its basis is def2-SVP on H to F, and def2-TZVP on heavier atoms without the main groups' f functions, with diffuse functions on N, chalcogens and halogens. Every structure, vibration and energy here is from DFT or beyond. ", "energies": "Final energies are single points by PySCF, in the def2-TZVPD basis with density fitting, in SMD's continuum of water at 25 °C, with SMD18's radii for Br and I and at least 2 Å for each metal. Elements past Kr have def2's scalar-relativistic core potentials, and there is no other relativity, no spin–orbit coupling and no counterpoise correction. The second continuum is C-PCM, with 1.2 times the van der Waals radii (1.32 Å for H, and at least 2.4 Å for metals) and no surface tensions. The values in a vacuum are on the same structures. There most ions with two or more negative charges don't bind their last electrons, which only the basis holds in. CCSD(T) is a composite estimate of its basis limit in a vacuum, with ωB97M-V's solvation energy added: Hartree–Fock in quadruple zeta, MP2's correlation extrapolated from triple and quadruple zeta (both by PySCF), and Psi4's DLPNO-CCSD(T) less its local MP2 in triple zeta, with its normal cut-offs, but for a tight one on pairs and looser ones on triples. The bases are jun-cc-pV(n+d)Z for H, B to F and Al to Cl, cc-pwCVnZ for the d block, and aug-cc-pwCVnZ less its highest diffuse shell for the heavier p block, with core potentials from Cu on. The d block's outer cores and the heavier p block's d shells are correlated, and other cores are frozen. On 14 small reactions of ours, the local approximation was 0.014 eV (0.6% of their mean size) from canonical CCSD(T) on average, and at most 0.04 eV (3%), and bound every complex a little too weakly.", "charges_and_bond_orders": "Charges, Wiberg's bond orders (both in intrinsic atomic orbitals) and frontier levels are ωB97M-V's in SMD. Atoms are numbered by their lines in that point's own structure, and angles are in degrees.", "free_energies": "A free energy adds to each method's energy the zero-point and thermal terms of a rigid rotor and harmonic oscillator, with Grimme's free-rotor entropy for soft modes, at 1 mol/L. Each state is the lowest arrangement that was found for it, with no symmetry number or entropy of conformers, so values are for one bond. Changes of conformer and of hydrogen bonds, the moves of protons away from an intermediate's centre or within the reactants' and products' complexes, and a metal's uptake of water are all taken to be fast.", "barriers_and_rates": "The barrier is the largest rise in free energy along the path, from the separate reactants, their complex, or any intermediate that is reached before that rise's top. B3LYP-D4, with estimated thermal terms, judges which minima off the path are so reached. But where such a minimum seemed deep enough to raise the barrier, and its way in lay within about 30 kJ/mol of that top, ωB97M-V at 25 °C settles it for all methods. Every method's barrier is along the path that is lowest by ωB97M-V, which needn't be its own lowest. Rates are Eyring's, with no tunnelling or recrossing. The continuum is that of pure water at 25 °C at every temperature, which is a rough stand-in for a hot or concentrated bath, and its own entropy is counted in the energy. Bringing molecules together costs a gas's entropy here, so a barrier from the separate reactants probably grows too fast with temperature, by roughly 15 kJ/mol in 100 K, and these rates give no reliable activation energy."}, "known_errors": "These calculations missed their check against measurements, in every method. On 31 measured rates of molecules in water, ωB97M-V's barriers are 13 kJ/mol (17%) off on average, which is over a hundredfold in rate. It orders 49 of 53 clearly different pairs of molecules' rates rightly, but its differences are about as far off as the measured ones are large. Against 19 etch rates of Si, Ge and their compounds, each taken as one site's barrier, it's 27 kJ/mol (30%) off, and orders only 16 of 21 clear pairs rightly, so it doesn't predict selectivities. Its 22 activation energies are 30 kJ/mol (51%) too low on average. No molecule tested an oxidation, fluoride's attack on Si, or any bond of Si or Ge but Si–O, and nothing tested HfO₂, ZrO₂, a low-k film or any III–V compound but AlN. For Si–Si and Si–H bonds, ωB97M-V's barriers are 4 kJ/mol (5%) off on average against five etch rates of silicon, in baths with no oxidant. In our oxidations by peroxides, ωB97M-V is on average 14 kJ/mol (about 12% of the barrier) above CCSD(T) at 100 highest saddles whose O–O is over 1.7 Å, by up to 49, but on average level with it at 292 shorter ones. So a barrier with a long O–O is probably too high, and its choice between two mechanisms with unlike O–O lengths is unreliable. The products' complex is the lowest oxidised form that was found, which may lie further steps beyond the last saddle. In our own tests, three new searches in place of the one, with an earlier and less thorough way of following them up, moved 102 barriers by 4 kJ/mol (6%) on average, 13 of them by over 10, and by at most 26. Converging and vibrating the structures again in a triple-zeta basis on every atom moved 21 smaller cases' barriers by 1.2 kJ/mol (1.4%) on average, and by at most 4. The forces leave out the grid's response. Adding it, on a finer grid, moved 34 structures' free energies by 0.3 kJ/mol on average (0.4% of a typical barrier), and by at most 3.", "separate_reactants": {"about": "The zero of every level is the cluster alone at 1 mol/L, and the etchant together with its waters at 1 mol/L, each in the continuum.", "cluster": {"centre": "Si2", "centre's_charge": 1.35, "centre's_neighbours": [{"atoms": "Si2–Si4", "group": "SiH₃, which leaves", "length_ang": 2.346, "bond_order": 0.95, "charge": 0.35}, {"atoms": "Si2–F1", "group": "F", "length_ang": 1.621, "bond_order": 0.63, "charge": -0.59, "hydrogen_bonds_accepted": 0, "angle_from_the_leaving_atom": 110}, {"atoms": "Si2–F3", "group": "F", "length_ang": 1.621, "bond_order": 0.63, "charge": -0.59, "hydrogen_bonds_accepted": 0, "angle_from_the_leaving_atom": 109}, {"atoms": "Si2–H5", "group": "H", "length_ang": 1.476, "bond_order": 0.89, "charge": -0.18, "angle_from_the_leaving_atom": 119}], "highest_filled_eV": -10.514, "lowest_empty_eV": 1.002}, "etchant_with_its_waters": {"molecules": "C₂H₄O₃ + 3 H₂O", "highest_filled_eV": -11.032}}, "mechanism": "oxidation in several steps", "lowest_path_found": [{"point": "the reactants' complex", "molecules": "C₂H₄O₃ + Si₂H₄F₂ + 3 H₂O", "free_energy_at_25_C_kJ_per_mol": {"ωB97M-V": 22.7, "PBE0-D3(BJ)": 25.5, "r²SCAN-D4": 22.6, "LC-ωPBE-D3(BJ)": 25.7, "ωB97M-V in C-PCM": 24.7}, "energy_without_thermal_terms_by_ωB97M-V_kJ_per_mol": -28.0, "centre": "Si2", "centre's_charge": 1.32, "centre's_neighbours": [{"atoms": "Si2–Si4", "group": "SiH₃, which leaves", "length_ang": 2.343, "bond_order": 0.95, "charge": 0.36}, {"atoms": "Si2–F1", "group": "F", "length_ang": 1.632, "bond_order": 0.6, "charge": -0.6, "hydrogen_bonds_accepted": 0, "angle_from_the_leaving_atom": 108}, {"atoms": "Si2–F3", "group": "F", "length_ang": 1.63, "bond_order": 0.61, "charge": -0.58, "hydrogen_bonds_accepted": 1, "angle_from_the_leaving_atom": 112}, {"atoms": "Si2–H13", "group": "H", "length_ang": 1.472, "bond_order": 0.89, "charge": -0.18, "angle_from_the_leaving_atom": 121}], "imaginary_modes_counted_as_real_per_cm": ["18i"]}, {"point": "saddle 1", "what": "Between the two ends of its descents, Si2–O5 forms and H26 moves from O5 to O12.", "unstable_mode_per_cm": "367i", "that_mode_mostly_changes": ["O12–H26", "O5–H26"], "free_energy_at_25_C_kJ_per_mol": {"ωB97M-V": 29.3, "PBE0-D3(BJ)": 28.3, "r²SCAN-D4": 20.4, "LC-ωPBE-D3(BJ)": 28.5, "ωB97M-V in C-PCM": 35.3}, "energy_without_thermal_terms_by_ωB97M-V_kJ_per_mol": -18.2, "note": "By ωB97M-V, with the thermal terms, it lies under a neighbouring minimum, and so is no barrier from that side.", "centre": "Si2", "centre's_charge": 1.31, "centre's_neighbours": [{"atoms": "Si2–Si4", "group": "SiH₃, which leaves", "length_ang": 2.348, "bond_order": 0.94, "charge": 0.32}, {"atoms": "Si2–F1", "group": "F", "length_ang": 1.64, "bond_order": 0.6, "charge": -0.6, "hydrogen_bonds_accepted": 0, "angle_from_the_leaving_atom": 116}, {"atoms": "Si2–F3", "group": "F", "length_ang": 1.681, "bond_order": 0.52, "charge": -0.64, "hydrogen_bonds_accepted": 0, "angle_from_the_leaving_atom": 96}, {"atoms": "Si2–O5", "group": "OH(O)", "length_ang": 2.068, "bond_order": 0.3, "charge": -0.41, "hydrogen_bonds_accepted": 0, "angle_from_the_leaving_atom": 90}, {"atoms": "Si2–H13", "group": "H", "length_ang": 1.477, "bond_order": 0.86, "charge": -0.2, "angle_from_the_leaving_atom": 126}], "other_changing_bonds": [{"atoms": "O5–H26", "length_ang": 1.172, "bond_order": 0.45}, {"atoms": "O12–H26", "length_ang": 1.245, "bond_order": 0.38}], "other_imaginary_modes_counted_as_real_per_cm": ["10i"]}, {"point": "intermediate 1", "what": "an adduct", "molecules": "Si₂C₂H₇O₃F₂⁻ + H₃O⁺ + 2 H₂O", "free_energy_at_25_C_kJ_per_mol": {"ωB97M-V": 30.3, "PBE0-D3(BJ)": 30.2, "r²SCAN-D4": 21.9, "LC-ωPBE-D3(BJ)": 30.7, "ωB97M-V in C-PCM": 50.4}, "energy_without_thermal_terms_by_ωB97M-V_kJ_per_mol": -29.4, "centre": "Si2", "centre's_charge": 1.3, "centre's_neighbours": [{"atoms": "Si2–Si4", "group": "SiH₃, which leaves", "length_ang": 2.356, "bond_order": 0.92, "charge": 0.3}, {"atoms": "Si2–F1", "group": "F", "length_ang": 1.709, "bond_order": 0.49, "charge": -0.65, "hydrogen_bonds_accepted": 0, "angle_from_the_leaving_atom": 93}, {"atoms": "Si2–F3", "group": "F", "length_ang": 1.668, "bond_order": 0.56, "charge": -0.59, "hydrogen_bonds_accepted": 1, "angle_from_the_leaving_atom": 115}, {"atoms": "Si2–O5", "group": "O(O)", "length_ang": 1.883, "bond_order": 0.44, "charge": -0.49, "hydrogen_bonds_accepted": 1, "angle_from_the_leaving_atom": 93}, {"atoms": "Si2–H13", "group": "H", "length_ang": 1.484, "bond_order": 0.84, "charge": -0.21, "angle_from_the_leaving_atom": 129}]}, {"point": "saddle 2", "what": "Between the two ends of its descents, Si2–O6 forms, Si4–O5 forms, Si2–Si4 breaks and O5–O6 breaks.", "unstable_mode_per_cm": "476i", "that_mode_mostly_changes": ["O5–O6", "Si4–O5"], "free_energy_at_25_C_kJ_per_mol": {"ωB97M-V": 57.2, "PBE0-D3(BJ)": 43.0, "r²SCAN-D4": 8.5, "LC-ωPBE-D3(BJ)": 75.3, "ωB97M-V in C-PCM": 75.6}, "energy_without_thermal_terms_by_ωB97M-V_kJ_per_mol": 4.3, "centre": "Si2", "centre's_charge": 1.43, "centre's_neighbours": [{"atoms": "Si2–Si4", "group": "SiH₃, which leaves", "length_ang": 2.444, "bond_order": 0.7, "charge": 0.34}, {"atoms": "Si2–F1", "group": "F", "length_ang": 1.692, "bond_order": 0.5, "charge": -0.64, "hydrogen_bonds_accepted": 0, "angle_from_the_leaving_atom": 87}, {"atoms": "Si2–F3", "group": "F", "length_ang": 1.646, "bond_order": 0.58, "charge": -0.61, "hydrogen_bonds_accepted": 0, "angle_from_the_leaving_atom": 123}, {"atoms": "Si2–O5", "group": "O(O)", "length_ang": 1.747, "bond_order": 0.57, "charge": -0.55, "hydrogen_bonds_accepted": 1, "angle_from_the_leaving_atom": 73}, {"atoms": "Si2–O6", "group": "O(C)(O)", "length_ang": 2.849, "bond_order": 0.06, "charge": -0.33, "hydrogen_bonds_accepted": 0, "angle_from_the_leaving_atom": 105}, {"atoms": "Si2–H13", "group": "H", "length_ang": 1.476, "bond_order": 0.85, "charge": -0.22, "angle_from_the_leaving_atom": 126}], "other_changing_bonds": [{"atoms": "Si4–O5", "length_ang": 2.56, "bond_order": 0.17}, {"atoms": "O5–O6", "length_ang": 1.65, "bond_order": 0.7}]}, {"point": "the products' complex", "molecules": "Si₂H₆O₂F₂ + C₂H₄O₂ + 2 H₂O", "free_energy_at_25_C_kJ_per_mol": {"ωB97M-V": -529.7, "PBE0-D3(BJ)": -502.8, "r²SCAN-D4": -516.3, "LC-ωPBE-D3(BJ)": -518.3, "ωB97M-V in C-PCM": -526.5}, "energy_without_thermal_terms_by_ωB97M-V_kJ_per_mol": -594.8, "centre": "Si2", "centre's_charge": 1.73, "centre's_neighbours": [{"atoms": "Si2–Si4", "group": "SiH₃(O), which leaves", "length_ang": 3.071, "bond_order": 0, "charge": 1.03}, {"atoms": "Si2–F1", "group": "F", "length_ang": 1.691, "bond_order": 0.52, "charge": -0.64, "hydrogen_bonds_accepted": 0}, {"atoms": "Si2–F3", "group": "F", "length_ang": 1.651, "bond_order": 0.57, "charge": -0.58, "hydrogen_bonds_accepted": 1}, {"atoms": "Si2–O5", "group": "O(Si)", "length_ang": 1.645, "bond_order": 0.71, "charge": -1.02, "hydrogen_bonds_accepted": 0}, {"atoms": "Si2–O10", "group": "OH₂", "length_ang": 1.903, "bond_order": 0.41, "charge": -0.72, "hydrogen_bonds_accepted": 0}, {"atoms": "Si2–H13", "group": "H", "length_ang": 1.468, "bond_order": 0.83, "charge": -0.23}], "imaginary_modes_counted_as_real_per_cm": ["3i"]}], "barrier": {"at_25_C_kJ_per_mol": {"ωB97M-V": 57.2, "PBE0-D3(BJ)": 43.0, "r²SCAN-D4": 22.6, "LC-ωPBE-D3(BJ)": 75.3, "ωB97M-V in C-PCM": 75.6}, "range_over_the_methods_kJ_per_mol": 53.0, "that_range_as_percent_of_ωB97M-V's_barrier": 93, "by_ωB97M-V_it_runs": "from the separate reactants to saddle 2", "its_parts_by_ωB97M-V_kJ_per_mol": {"energy_in_a_vacuum": 73.5, "the_continuum": -69.2, "zero_point_energy": 2.1, "thermal_enthalpy": 1.0, "minus_T_times_entropy": 49.7}, "the_same_rise_by_the_structures'_B3LYP-D4_kJ_per_mol": 37.9}, "rates": [{"celsius": 25, "barrier_by_ωB97M-V_kJ_per_mol": 57.2, "log10_of_the_rate_per_second_with_1_mol_per_L_of_etchant": {"ωB97M-V": 2.8, "PBE0-D3(BJ)": 5.3, "r²SCAN-D4": 8.8, "LC-ωPBE-D3(BJ)": -0.4, "ωB97M-V in C-PCM": -0.5}, "log10_of_the_dilute_rate_constant_from_the_separate_reactants_by_ωB97M-V_L_per_mol_s": 2.8}, {"celsius": 80, "barrier_by_ωB97M-V_kJ_per_mol": 67.1, "log10_of_the_rate_per_second_with_1_mol_per_L_of_etchant": {"ωB97M-V": 2.9, "PBE0-D3(BJ)": 5.0, "r²SCAN-D4": 8.1, "LC-ωPBE-D3(BJ)": 0.3, "ωB97M-V in C-PCM": 0.2}}], "net_reaction": {"about": "That bond's reaction with the neutral reagent, between separate molecules in the continuum with no explicit water, each at 1 mol/L but for water, which is pure. The path's own products may differ from these, as by taking up water. Against eight measured equilibria, ωB97M-V's net reactions are 28 kJ/mol (109%) too favourable for the four in which HF replaces a borate's OH, and 6 (47%) off on average for the rest.", "smiles": "CC(=O)OO + F[SiH](F)[SiH3] >> CC(=O)O + F[SiH](F)O[SiH3]", "free_energy_at_25_C_kJ_per_mol": {"ωB97M-V": -555.5, "PBE0-D3(BJ)": -527.7, "r²SCAN-D4": -536.1, "LC-ωPBE-D3(BJ)": -544.7, "CCSD(T)": -564.6, "ωB97M-V in C-PCM": -556.1}, "energy_without_thermal_terms_by_ωB97M-V_kJ_per_mol": -562.2}, "starts_in_the_search": 7723, "series": ["Si–SiH₃, with H or F on the centre, in which what changes is the number of F groups on the centre", "SiHF₂–SiH₃ with each etchant"], "structures_ang": {"the separate cluster": ["F 0.744 1.172 1.769", "Si -0.167 1.025 0.436", "F 0.447 2.118 -0.592", "Si 0.087 -1.126 -0.465", "H -1.520 1.492 0.795", "H -0.664 -1.192 -1.743", "H 1.530 -1.375 -0.700", "H -0.457 -2.113 0.500"], "the reactants' complex": ["F -2.740 -3.107 -1.301", "Si -1.780 -1.839 -0.932", "F -0.355 -2.586 -0.669", "Si -1.688 -0.434 -2.804", "O -0.205 0.179 -0.240", "O -0.827 1.286 0.403", "C -0.641 1.282 1.745", "C -1.403 2.402 2.381", "O 0.039 0.460 2.324", "O 3.612 -0.677 0.055", "O 1.535 -1.774 1.467", "O 1.998 1.119 -1.141", "H -2.299 -1.352 0.357", "H -2.483 -1.016 -3.916", "H -0.278 -0.284 -3.237", "H -2.257 0.886 -2.440", "H 4.250 -0.301 0.681", "H -2.313 1.974 2.832", "H -0.792 2.838 3.183", "H -1.692 3.168 1.651", "H 2.914 -1.103 0.617", "H 2.674 0.498 -0.755", "H 0.989 -0.988 1.689", "H 1.016 -2.228 0.782", "H 2.067 1.018 -2.104", "H 0.660 0.579 -0.628"], "saddle 1": ["F -1.350 -0.877 -2.648", "Si -1.072 -1.775 -1.304", "F -1.749 -3.178 -1.935", "Si -2.622 -1.543 0.444", "O -0.043 -0.127 -0.596", "O -0.826 1.070 -0.545", "C -0.654 1.750 0.615", "C -1.563 2.938 0.660", "O 0.120 1.405 1.482", "O 1.750 -0.874 1.827", "O 3.680 -0.665 -0.070", "O 2.014 0.480 -1.710", "H 0.306 -2.291 -1.184", "H -2.281 -0.496 1.439", "H -2.721 -2.847 1.154", "H -3.959 -1.234 -0.132", "H 2.027 -0.731 2.744", "H -2.411 2.682 1.316", "H -1.022 3.784 1.106", "H -1.945 3.201 -0.334", "H 1.139 -0.132 1.627", "H 2.738 0.053 -1.141", "H 3.052 -0.750 0.696", "H 4.393 -0.086 0.242", "H 2.064 0.068 -2.588", "H 0.936 0.173 -1.167"], "intermediate 1": ["F -1.333 -1.250 -3.666", "Si -0.916 -1.026 -2.024", "F 0.170 0.173 -2.431", "Si -3.064 -0.254 -1.442", "O -0.310 -0.947 -0.243", "O -0.576 0.345 0.342", "C -0.867 0.272 1.660", "C -1.097 1.646 2.217", "O -0.904 -0.767 2.282", "O 2.909 0.206 -1.839", "O 2.512 0.409 2.342", "O 2.208 -1.086 0.264", "H -0.355 -2.394 -1.902", "H -4.104 -0.956 -2.242", "H -3.186 1.200 -1.747", "H -3.397 -0.443 -0.005", "H 2.017 0.267 -2.237", "H -1.242 2.393 1.427", "H -1.969 1.615 2.885", "H -0.214 1.920 2.816", "H 3.442 -0.296 -2.477", "H 2.593 -0.589 -0.548", "H 2.176 -0.038 3.136", "H 1.971 1.213 2.264", "H 2.335 -0.493 1.089", "H 1.201 -1.121 0.081"], "saddle 2": ["F -2.482 -3.529 1.082", "Si -1.764 -2.022 0.808", "F -2.382 -1.886 -0.712", "Si 0.382 -3.097 1.273", "O -0.532 -0.799 0.610", "O -1.128 0.711 0.314", "C -0.362 1.653 0.822", "C -0.896 3.031 0.512", "O 0.677 1.457 1.445", "O 0.087 1.365 -2.855", "O 2.882 0.496 0.031", "O 1.094 -0.535 -1.454", "H -2.600 -1.282 1.773", "H 0.377 -4.390 0.534", "H 0.336 -3.388 2.732", "H 1.662 -2.409 0.981", "H 0.428 -0.736 -0.726", "H -0.307 3.429 -0.331", "H -0.736 3.681 1.384", "H -1.956 3.014 0.230", "H -0.562 1.052 -3.507", "H -0.413 1.956 -2.268", "H 2.238 0.906 0.649", "H 3.381 1.235 -0.352", "H 0.681 0.208 -2.031", "H 1.895 -0.120 -0.946"], "the products' complex": ["F -1.087 -3.439 -0.837", "Si -0.210 -2.126 -0.231", "F -1.237 -1.055 -0.954", "Si 1.637 -3.536 -2.239", "O 1.158 -2.459 -1.082", "O -1.136 2.803 1.022", "C -1.029 2.083 2.120", "C -1.428 2.817 3.365", "O -0.645 0.913 2.124", "O 0.735 -0.640 0.489", "O -0.713 1.661 -1.320", "O 1.956 0.989 -1.183", "H -0.474 -2.498 1.163", "H 3.035 -3.198 -2.591", "H 0.783 -3.421 -3.446", "H 1.579 -4.923 -1.722", "H -1.024 0.735 -1.313", "H -0.861 3.758 3.436", "H -1.250 2.198 4.252", "H -2.495 3.081 3.299", "H -0.931 2.292 0.177", "H 0.200 -0.015 1.059", "H 1.270 -0.072 -0.150", "H -1.232 2.112 -2.005", "H 1.096 1.383 -1.453", "H 2.302 0.556 -1.978"]}, "run_times": ["search by a learned potential (OrbMol-v2) plus a model of solvation (26 atoms): 973 s on 32 vCPUs (AMD EPYC).", "convergence of saddles, with the descents to their ends, by B3LYP-D4 in C-PCM water, in PySCF, 2 runs (26 atoms): 610 to 940 s each on 8 vCPUs (AMD EPYC, Intel Xeon).", "relaxation of the lowest candidates by B3LYP-D4 in C-PCM water, in PySCF, 3 runs (26 atoms): 400 to 455 s each on 8 vCPUs (AMD EPYC).", "vibrations by B3LYP-D4 in C-PCM water, in PySCF, 6 runs (18 to 26 atoms): 214 to 1,042 s each on 16 vCPUs (AMD EPYC, Intel Xeon).", "search by a learned potential (OrbMol-v2) plus a model of solvation, 4 runs (8 to 9 atoms): 15 to 279 s each on 4 vCPUs (AMD EPYC).", "relaxation of the lowest candidates by B3LYP-D4 in C-PCM water, in PySCF, 5 runs (8 to 18 atoms): 29 to 246 s each on 4 vCPUs (AMD EPYC, Intel Xeon).", "vibrations by B3LYP-D4 in C-PCM water, in PySCF, 4 runs (8 to 9 atoms): 50 to 85 s each on 4 vCPUs (AMD EPYC, Intel Xeon).", "search by a learned potential (OrbMol-v2) plus a model of solvation (18 atoms): 634 s on 16 vCPUs (AMD EPYC).", "def2-TZVPD single points in PySCF, in four functionals in SMD water, and in ωB97M-V also in C-PCM and a vacuum, 10 runs (8 to 26 atoms): 44 to 991 s each on 4 vCPUs (AMD EPYC, Intel Xeon)."]}